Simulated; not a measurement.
{"property": "how strain changes a hop's barrier", "host": "zinc-blende CdTe", "formula": "CdTe", "defect": "Sc on a site of Cd paired with a vacancy of Cd", "symbol": "Sc_Cd–v_Cd", "method": "Plane-wave PAW DFT, in a supercell of 256 sites with one k-point away from Γ, Gaussian smearing of 0.01 eV and no symmetry, at 0 K and without vibrations, dispersion or spin–orbit coupling. The starts are the lowest form and the highest saddle of the lowest path for long-range travel that a search with elastic bands had found in r²SCAN, without strain and with an older build. That path keeps the vacancy within 6.5 Å of the guest. r²SCAN relaxed the atoms to 0.005 eV/Å without strain, and to 0.01 at each strain of the series. The saddle, to twice those forces, came from a minimum-mode search that tested its curvature and order once but not its ends, and was mostly followed by relaxations across that mode and our own Newton steps along it. HSE06 and PBEsol each moved the atoms again, without strain. Each method has its own lattice and elastic constants, and its cutoff's middle is 450 eV in r²SCAN, 390 eV in HSE06 and 390 eV in PBEsol. Each relaxed cell was searched for lower electronic states. A strained one starts from the unstrained structure and magnetic order, so another form may come lower under strain. Dipoles come from the stress less the perfect supercell's, averaged over the defect's own symmetry. Charged formation energies have Kumagai and Oba's correction, with r²SCAN's static permittivity and its slope in the strain. Their dipoles take the band edge's own slope, in place of the program's estimated offset. A barrier is a plain difference of energies.", "known_error": "This kind missed its check against measurements. The main methods missed five measured migration volumes, all small, by 93% of their mean size on average. Only one was in a host with a gap, germanium, where r²SCAN has the right sign but over twice the size. No saddle's anisotropy was checked. A migration volume can depend on the supercell's size, mostly in oxides and Ge. In r²SCAN a larger supercell changed 13 of 77 migration volumes by over 10% and 0.5 Å³, with a median of 19% among those. Ten of them were among the 32 in oxides, and two among the five in Ge.", "definitions": "Strain and stress are positive in tension. The conventional cell's a lies along x and its b in the plane of x and y, and tensors are listed as xx, yy, zz, yz, xz and xy. The elastic dipole is minus the formation energy's slope in the strain, with the atoms' chemical potentials fixed. The relaxation volume is that energy's slope in the pressure, where 1 Å³ is 6.24 meV/GPa. It's the crystal's change of volume at a fixed number of sites. An atom's listed neighbours are only its nearest, and may leave out bonds that are over about a tenth longer. So these volumes and the series leave out the new site that a vacancy's atom may take elsewhere, which its formation volume and enthalpy would include. A charged defect's values depend on where its electrons go, and have the Fermi level tied to the valence band's top unless they name the conduction band. Where a strain splits either edge, dipoles and slopes take its mean. The barrier is the saddle's energy over the lowest form's, which needn't lie beside it, and leaves out the defect's formation. The migration dipole is the saddle's less the mean over the lowest form's orientations, and a positive migration volume means that pressure raises the barrier. Under biaxial strain the crystal is a film on the named plane with a free face, and under uniaxial stress a bar along the named direction with free sides, both by linear elasticity. Slopes are for the printed orientation under each equivalent plane or direction. The series takes at each sign the one that lowers the energy most, as if the defect could turn, and does so for the form and the saddle separately, so it gives the easiest copy of this hop, which needn't be enough for long-range travel. The barrier's slopes hold only while a strain splits the lowest form's orientations by less than kT.", "notes": ["Another saddle on the path lay within 0.15 eV of this one, and could become the highest under strain.", "This charge needn't be the stable one at a given Fermi level.", "At a volume change of -1.5% in r²SCAN, the saddle may have changed its form, as an atom moved 0.39 Å.", "At a biaxial strain of -2% in r²SCAN, the saddle may have changed its form, as an atom moved 0.40 Å.", "At a biaxial strain of -1% in r²SCAN, the saddle may have changed its form, as an atom moved 0.40 Å.", "The series has no value for the saddle at a uniaxial strain of -1%, since its run didn't finish."], "host_crystal": {"space_group": "F-43m", "a_b_c_Å": {"r²SCAN": [6.557, 6.557, 6.557], "HSE06": [6.564, 6.564, 6.564], "PBEsol": [6.489, 6.489, 6.489]}, "volume_per_atom_Å3": {"r²SCAN": 35.25, "HSE06": 35.35, "PBEsol": 34.16}, "bulk_modulus_GPa": {"r²SCAN": 40, "HSE06": 40, "PBEsol": 41}, "elastic_constants_in_r²SCAN_GPa": {"C11": 52, "C12": 35, "C44": 20}, "band_gap_eV": {"r²SCAN": 1.17, "HSE06": 1.5, "PBEsol": 0.65}, "gap_under_pressure_meV_per_GPa": {"r²SCAN": 79.7, "HSE06": 86.0, "PBEsol": 70.5}}, "lowest_form": {"charge": -1, "net_spin_μB": 0, "structure_in_r²SCAN": {"point_group_within_0.04_Å": "m", "in_words": "One Sc has 4 Te at 2.75 to 2.84 Å, and lies on a site of Cd, which in the perfect crystal has 4 neighbours at a mean 2.84 Å. A site of Cd, which in the perfect crystal has 4 neighbours at a mean 2.84 Å, is empty, with 3 Te at 2.54 Å and 1 Te at 2.73 Å from its middle. The host's other largest moves are Te by 0.30 Å, Te by 0.30 Å and Te by 0.30 Å.", "nearest_atoms_Å": ["Sc -1.62 -1.62 -0.02", "Te 3.09 3.09 -1.45", "Te 3.10 0.16 1.48", "Te 0.16 3.10 1.48", "Te 0.01 0.01 -1.49", "Te -0.01 -3.24 1.65", "Te -3.24 -0.01 1.65", "Te -3.28 -3.28 -1.62"]}, "Bader_charges_and_volumes_in_r²SCAN": "Sc +1.68 e and 14.1 Å³; the perfect host's Cd +0.62 e and 24.9 Å³; the perfect host's Te -0.62 e and 45.6 Å³", "elastic_dipole_eV": {"r²SCAN": [-6.6, -6.6, -6.7, 0.2, 0.2, 0.0], "HSE06": [-6.0, -6.0, -6.1, 0.2, 0.2, 0.1], "PBEsol": [-8.6, -8.6, -8.7, 0.3, 0.3, 0.1]}, "relaxation_volume_Å3": {"r²SCAN": -26.5, "HSE06": -24.4, "PBEsol": -33.5}, "relaxation_volume_with_the_Fermi_level_at_the_conduction_band_Å3": {"r²SCAN": -39.3, "HSE06": -38.2, "PBEsol": -44.8}}, "saddle": {"charge": -1, "net_spin_μB": 0, "structure_in_r²SCAN": {"point_group_within_0.04_Å": "1", "in_words": "One Sc has 4 Te at 2.77 to 2.84 Å, and lies 0.15 Å from a site of Cd, which in the perfect crystal has 4 neighbours at a mean 2.84 Å. One Cd lies between the sites, with 1 Te at 2.71 Å and 2 Te at 2.95 to 3.09 Å. A site of Cd, which in the perfect crystal has 4 neighbours at a mean 2.84 Å, is empty, with 3 Te at 2.48 to 2.73 Å and 1 Te at 3.34 Å from its middle. A site of Cd, which in the perfect crystal has 4 neighbours at a mean 2.84 Å, is empty, with 1 Te at 2.53 Å and 3 Te at 2.73 to 2.80 Å from its middle. The host's other largest moves are Te by 0.50 Å, Te by 0.36 Å, Te by 0.31 Å and Te by 0.30 Å.", "nearest_atoms_Å": ["Sc -2.37 -1.37 -1.19", "Cd 0.28 0.68 0.29", "Te 2.51 -2.71 3.51", "Te 2.48 3.46 -2.65", "Te -0.50 0.30 3.45", "Te 2.98 0.62 0.16", "Te -0.59 -2.72 0.43", "Te -0.65 0.28 -2.63", "Te -0.63 3.48 0.48", "Te -3.95 -2.99 -2.87", "Te -3.86 0.36 0.48"]}, "Bader_charges_and_volumes_in_r²SCAN": "Sc +1.67 e and 13.9 Å³; Cd +0.67 e and 23.7 Å³", "elastic_dipole_eV": {"r²SCAN": [-5.2, -8.0, -8.6, 1.4, 0.1, 0.0], "HSE06": [-4.2, -7.1, -7.9, 1.2, 0.1, 0.1], "PBEsol": [-7.0, -9.5, -9.6, 1.3, 0.3, 0.0]}, "relaxation_volume_Å3": {"r²SCAN": -28.8, "HSE06": -25.9, "PBEsol": -33.7}, "relaxation_volume_with_the_Fermi_level_at_the_conduction_band_Å3": {"r²SCAN": -41.6, "HSE06": -39.7, "PBEsol": -45.0}}, "hop": {"largest_moves_between_its_ends": "Cd by (0.0, 3.1, -3.1) Å", "barrier_eV": {"r²SCAN": 1.02, "HSE06": 1.07, "PBEsol": 0.99}, "migration_dipole_eV": {"r²SCAN": [1.5, -1.3, -2.0, 1.4, 0.1, 0.0], "HSE06": [1.8, -1.0, -1.9, 1.2, 0.1, 0.1], "PBEsol": [1.6, -0.9, -0.9, 1.3, 0.3, 0.0]}, "migration_volume_Å3": {"r²SCAN": -2.3, "HSE06": -1.5, "PBEsol": -0.2}, "slopes_of_the_barrier": {"meV_per_%_of_biaxial_strain": {"(0 0 1)": {"r²SCAN": -29, "HSE06": -32, "PBEsol": -20}, "(0 1 0)": {"r²SCAN": -13, "HSE06": -13, "PBEsol": -19}, "(1 0 0)": {"r²SCAN": 53, "HSE06": 53, "PBEsol": 39}}, "meV_per_%_of_strain_under_uniaxial_stress": {"[1 1 0], [1 -1 0]": {"r²SCAN": -14, "HSE06": -16, "PBEsol": -10}, "[1 0 -1]": {"r²SCAN": -5, "HSE06": -5, "PBEsol": -7}, "[0 1 1]": {"r²SCAN": 12, "HSE06": 14, "PBEsol": 6}, "[0 1 -1]": {"r²SCAN": 41, "HSE06": 39, "PBEsol": 33}, "[1 0 1]": {"r²SCAN": -8, "HSE06": -7, "PBEsol": -12}}}, "classical_rates_with_an_assumed_prefactor_of_1e13_per_s": {"at_400_°C": {"log10_of_hops_per_s": {"r²SCAN": 5.3, "HSE06": 5.0, "PBEsol": 5.6}, "factor_at_1_GPa_of_pressure": {"r²SCAN": 1.3, "HSE06": 1.2, "PBEsol": 1.0}, "range_of_the_methods_in_decades": 0.6}}}, "agreement_of_the_methods": "Each of the defect's volumes and slopes has 3 methods. Of the 12 that aren't close to zero, they agree on every sign, and their range is a median 29% of the largest size.", "series_in_r²SCAN": {"hydrostatic_pressure": {"volume_change_%": [-1.5, 0.0, 1.5], "pressure_GPa": [0.63, 0.0, -0.58], "lowest_form": {"mean_distance_from_Sc_to_its_4_nearest_Te_Å": [2.8, 2.81, 2.82], "mean_distance_from_an_empty_site_of_Cd_to_its_neighbours_Å": [2.533, 2.586, 2.641]}, "saddle": {"mean_distance_from_Sc_to_its_4_nearest_Te_Å": [2.791, 2.8, 2.808], "mean_distance_from_an_empty_site_of_Cd_to_its_neighbours_less_any_that_has_left_its_site_Å": [2.692, 2.75, 2.79]}, "barrier_eV": [1.012, 1.025, 1.032]}, "biaxial_strain_on_(0 0 1)_unless_another_is_named": {"strain_%": [-2.0, -1.0, 0.0, 1.0, 2.0], "stress_GPa": [-0.84, -0.41, 0.0, 0.38, 0.74], "volume_change_per_unit_strain": 0.65, "lowest_form": {"plane": ["(0 1 0)", "(0 1 0)", null, "(0 0 1)", "(0 0 1)"], "mean_distance_from_Sc_to_its_4_nearest_Te_Å": [2.801, 2.805, 2.81, 2.814, 2.817], "mean_distance_from_an_empty_site_of_Cd_to_its_neighbours_Å": [2.543, 2.564, 2.586, 2.611, 2.638]}, "saddle": {"plane": ["(1 0 0)", "(1 0 0)", null, "(0 0 1)", "(0 0 1)"], "mean_distance_from_Sc_to_its_4_nearest_Te_Å": [2.793, 2.796, 2.8, 2.805, 2.809], "mean_distance_from_an_empty_site_of_Cd_to_its_neighbours_less_any_that_has_left_its_site_Å": [2.7, 2.715, 2.75, 2.774, 2.797]}, "barrier_eV": [0.902, 0.967, 1.025, 0.988, 0.936]}, "uniaxial_stress_along_[1 1 0]_unless_another_is_named": {"strain_%": [-1.0, 0.0, 1.0], "stress_GPa": [-0.4, 0.0, 0.39], "volume_change_per_unit_strain": 0.33, "lowest_form": {"direction": ["[1 0 -1]", null, "[0 1 1]"], "mean_distance_from_Sc_to_its_4_nearest_Te_Å": [2.808, 2.81, 2.813], "mean_distance_from_an_empty_site_of_Cd_to_its_neighbours_Å": [2.574, 2.586, 2.599]}, "saddle": {"direction": [null, null, "[1 -1 0]"], "mean_distance_from_Sc_to_its_4_nearest_Te_Å": [null, 2.8, 2.802], "mean_distance_from_an_empty_site_of_Cd_to_its_neighbours_less_any_that_has_left_its_site_Å": [null, 2.75, 2.76]}, "barrier_eV": [null, 1.025, 1.009]}}, "run_times": ["r²SCAN relaxation and search for lower states of the perfect supercell, in the DFT code (256 atoms): 874 s on 32 vCPUs (Intel Xeon).", "r²SCAN relaxation and search for lower states, in the DFT code (255 atoms): 1,465 s on 32 vCPUs (Intel Xeon 6975P-C).", "r²SCAN relaxations and searches for lower states under strain of the perfect supercell, in the DFT code, 8 runs (256 atoms): 649 to 2,309 s each on 32 vCPUs (AMD EPYC, AMD EPYC 9755, Intel Xeon 6975P-C).", "r²SCAN relaxations and searches for lower states under strain, in the DFT code (255 atoms): 6,780 s on 32 vCPUs (AMD EPYC).", "r²SCAN saddle search and search for lower states, in the DFT code (255 atoms): 5,478 s on 32 vCPUs (AMD EPYC 9755).", "r²SCAN saddle searches and searches for lower states under strain, in the DFT code (255 atoms): 25,211 s on 32 vCPUs (Intel Xeon 6975P-C).", "HSE06 relaxation and search for lower states of the perfect supercell, in the DFT code (256 atoms): 171 s on one H100.", "HSE06 relaxation and search for lower states, in the DFT code (255 atoms): 175 s on one H100.", "HSE06 saddle search and search for lower states, in the DFT code (255 atoms): 212 s on one H100.", "PBEsol relaxation and search for lower states of the perfect supercell, in the DFT code (256 atoms): 576 s on 32 vCPUs (AMD EPYC 9755).", "PBEsol relaxation and search for lower states, in the DFT code (255 atoms): 1,098 s on 32 vCPUs (AMD EPYC 9755).", "PBEsol saddle search and search for lower states, in the DFT code (255 atoms): 1,427 s on 32 vCPUs (AMD EPYC 9755)."]}